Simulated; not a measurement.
{"formula": "Rb6AuH2Cl3", "space_group": "C2/m", "property": "Bader charges", "method": {"name": "r²SCAN+rVV10, with Bader's analysis of the density", "program": "our DFT code", "known_error": "In our tests on over 100 crystals, our DFT code's and VASP's mean charges of an element differed by 0.01 e in the median, and by about 0.3 e at most, in perchlorates, where our DFT code's match a calculation with all the electrons."}, "notes": ["A Bader charge is not an oxidation state: in a salt it's usually smaller, and in an alloy it also counts how the atoms share the space.", "Our own script averages the atoms' charges, and gives any maximum of the density on a bond between two like atoms of a non-metal or metalloid to those atoms.", "The values leave out spin–orbit coupling.", "The remaining notes are on the crystal's structure and ground state.", "In our tests on compounds of Rh, Ir, Pd, Pt or Au with oxygen or a halogen, the gap in r²SCAN+rVV10 was typically 30 to 50% narrower than HSE06's, which may itself be too wide."], "values": {"mean_charges_e": {"Rb": 0.82, "Au": -0.78, "H": -0.78, "Cl": -0.85}, "mean_basin_volumes_Å3": {"Rb": 30.4, "Au": 47.5, "H": 25.6, "Cl": 39.7}}, "structure": {"cell": {"a": 19.87, "b": 4.55, "c": 9.191, "beta": 103.46}, "sites": [["Rb", "4i", 0.1716, 0, 0.0988], ["Rb", "4i", 0.1712, 0, 0.5736], ["Rb", "4i", 0.4924, 0, 0.7355], ["Au", "2a", 0, 0, 0], ["H", "4i", 0.3294, 0, 0.6599], ["Cl", "2c", 0, 0, 0.5], ["Cl", "4i", 0.3372, 0, 0.1694]], "relaxed_in": "r²SCAN+rVV10", "starting_structure": "a calculated one from the Alexandria database"}, "ground_state": {"method": "r²SCAN+rVV10", "program": "our DFT code", "energy_above_hull_meV_per_atom": 44, "magnetic_order": "none"}, "run_times": {"this_property": ["Our DFT code, r²SCAN+rVV10 single point with Bader charges (12 atoms, 96 k-points): 16 s on 16 vCPUs (Intel Xeon)."]}}